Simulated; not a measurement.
{"formula": "SrLa4Sb5", "space_group": "Immm", "property": "orbital make-up of the electronic states", "method": {"name": "r²SCAN+rVV10, with Löwdin's projections of the states", "program": "our DFT code", "known_error": "In our tests on 61 crystals, our DFT code and VASP agreed within 0.05 eV on a centre and 1 point on a share nine times in ten, but another choice of orbitals often changes a share by 10 to 60% of itself, and typically moves a centre by 0.1 eV, or by 0.3 for an early metal's d and 0.7 for a metal's p."}, "notes": ["Our DFT code projects the states on free atoms' orbitals, made orthogonal by Löwdin's method, and our own script averages over energy, so counts and shares are approximate.", "A shell's centre is the mean energy of the middle 80% of its filled states, over all its element's atoms, and its marks are the means around their 10% and 90% points. Its count includes its share of the bonds, so a formally empty shell has one too.", "Energies are from the Fermi level, and states are counted down to −12 eV, or −17 for La 5d, Sb 5s and Sb 5p. A shell may have gaps between its marks, so its centre is a mean and needn't be a level. Weight in a distant band can pull a mark far out, and the centre too.", "Densities of states are of both spins, and are converged to about 5%, except beside narrow peaks and in dips. Those at the Fermi level are averaged over about 0.1 eV, so beside a steep edge they take in its tail.", "The rest of the states lies in shells that aren't named, such as most elements' outer s, or in no orbital, as between the atoms. Most metals' empty p shells aren't projected on, so their neighbours' counts and shares take in part of that weight.", "The empty d shell of Sr is projected on for the shares, and not for the counts.", "The d shells of Sr and La are wide enough to take in part of the neighbours' states, so their weight in the filled states and at the Fermi level can be too high.", "The f shell of La is empty in the free atom, so its count is mixed in from other states, and its weight in the filled states and at the Fermi level depends much on the projection.", "These states are calculated without spin–orbit coupling, which would split Sb 5p."], "structure": {"cell": {"a": 4.633, "b": 6.554, "c": 23.239}, "sites": [["Sr", "2a", 0, 0, 0], ["La", "4i", 0, 0, 0.2006], ["La", "4i", 0, 0, 0.4013], ["Sb", "2d", 0.5, 0, 0.5], ["Sb", "4j", 0.5, 0, 0.1049], ["Sb", "4j", 0.5, 0, 0.3011]], "relaxed_in": "r²SCAN+rVV10", "starting_structure": "a calculated one from the Alexandria database"}, "values": {"filled_shells": {"La 5d": {"electrons_per_atom": 2.0, "centre_eV": null, "lower_mark_eV": null, "upper_mark_eV": -0.5}, "La 4f": {"electrons_per_atom": 0.1, "centre_eV": -0.7, "lower_mark_eV": -3.3, "upper_mark_eV": -0.1}, "Sb 5s": {"electrons_per_atom": 1.6, "centre_eV": -7.98, "lower_mark_eV": -8.4, "upper_mark_eV": -7.6}, "Sb 5p": {"electrons_per_atom": 4.0, "centre_eV": -1.13, "lower_mark_eV": -2.2, "upper_mark_eV": -0.3}}, "states_at_the_fermi_level_per_eV_per_atom": 0.5, "mean_states_per_eV_per_atom_in_ranges_from_the_fermi_level": {"−1.5 to 0 eV": 1.39, "−0.3 to 0 eV": 0.85, "0 to 0.3 eV": 0.26, "0 to 1.5 eV": 0.16}, "shares_at_the_fermi_level_percent": {"Sb 5p": 71, "La 5d": 14, "La 4f": 8, "Sr 4d": 4, "the rest": 2}, "states_at_the_fermi_level_per_eV_per_atom_of_its_element": {"Sr 4d": 0.22, "La 5d": 0.18, "La 4f": 0.099, "Sb 5s": 0.003, "Sb 5p": 0.7}}, "ground_state": {"method": "r²SCAN+rVV10", "program": "our DFT code", "energy_above_hull_meV_per_atom": 52, "magnetic_order": "none"}, "notes_on_the_results": {"notes": ["Part of La 5d lies far down, among the s bands, which pull its lower mark down to −6.8 eV, and can pull its centre too, which comes out at −1.62 eV, so neither is given as a value.", "Within 1.5 eV of the Fermi level the density of states, per eV and atom and averaged over about 0.1 eV, is highest (2.59) at −1.15 eV. It stays above half of that from −1.33 to −0.43 eV. Within 1.5 eV of the Fermi level it is lowest (0.017) at +0.65 eV.", "The remaining notes are on the crystal's structure and ground state.", "Spin–orbit coupling takes the ground state's density of states at the Fermi level from 0.50 to 0.38 per eV per atom."]}, "run_times": {"this_property": ["Our DFT code, r²SCAN+rVV10 single point with density of states, 2 runs (10 atoms, 8×8×8 k-mesh, 15×15×15 k-mesh for the density of states): 1.8 min each on 16 vCPUs (AMD EPYC).", "Of these, the runs added for the analysis of the shells (methods run: r²SCAN+rVV10) used 29 vCPU-minutes.", "Of these, the runs added for the analysis of the Fermi level (methods run: r²SCAN+rVV10) used 28 vCPU-minutes.", "A calculation may also rest on runs that weren't added for it."]}}